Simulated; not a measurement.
{"title": "C₂H₄(g) → C₂H₄*, at a bare C atom on otherwise H-covered diamond(111)", "sort": "addition to dangling bonds", "process": "epitaxy on diamond from the vapour, or its doping, pretreatment or contamination", "equation": "C₂H₄(g) → C₂H₄*", "surface": "H-covered diamond(111): unreconstructed. Each dangling bond bears H, except at the reacting site. The site is two neighbouring top atoms (C and C), of which the first bears nothing and the second H. The step takes place at the first of those two atoms. What it costs to uncover a site isn't counted. In the equation, * marks a group on the surface.", "molecules": ["ethylene"], "series": [{"series": "addition to dangling bonds, as the reaction changes (crystal: diamond; face: (111); cover of the other sites: H; other atom's group: H; at a bare C atom)", "what_changes": "the reaction", "here": "C₂H₄(g) → C₂H₄*"}, {"series": "addition to dangling bonds, as the face changes (reaction: C₂H₄(g) → C₂H₄*; crystal: diamond; cover of the other sites: H; other atom's group: H; at a bare C atom)", "what_changes": "the face", "here": "(111)"}], "method": {"slab": "The slab has 6 atomic layers, and was built at the bulk's r²SCAN+rVV10 lattice constants. Its lowest two layers are held, as is the underside's ending of H. The top's reconstruction and cover were chosen, and weren't tested against others. For this record DFT relaxed all but the 48 held atoms of the slab's 127 (C₉₆H₃₁), in a periodic cell of 10.06 by 10.06 Å at 120° (0.88 nm²) that is 22.5 Å high.", "dft": "Plane-wave PAW DFT in our DFT code, with a cutoff of 510 eV (around which the plane waves fade out), a 2×2 mesh of k-points shifted from Γ by 0.5 and 0.5 of a step, Gaussian smearing of 0.02 eV and a dipole correction. Each gas is one molecule in a box, at the same cutoff. Structures were converged on r²SCAN+rVV10's own forces, to 0.03 eV/Å unless a doubt says otherwise, by our optimiser, in which a learned potential only chooses the next point. Each energy is then a single point with a search for lower electronic states, magnetic ones included. The values in HSE06-D3(BJ), rev-vdW-DF2, RPBE and ωB97M-V are such single points on r²SCAN+rVV10's structures, and not those methods' own minima or saddles. RPBE has no dispersion term, so can put a state that dispersion binds, as it does a large adsorbed molecule, far too high.", "search": "Paths were searched with the potential PET-MAD (PET-MAD-S 1.6, learned from r²SCAN without spin), with D3(BJ) added. From 1 choice of reacting atoms it relaxed 99 poses with the bonds half made, tried to climb from 9 of them to saddles, and drove the bonds from 10 other starts, and found 13 paths, repeats included. 3 of the lowest paths were then tried in DFT. The record gives one that runs downhill from the gas if there is one, and otherwise the lowest, preferring those without side reactions. Each saddle has a negative curvature in DFT, and was followed down on both sides. A lower path, or another reaction altogether, may exist. Any barrier between the gas and the path's start wasn't searched for in DFT.", "clusters": "A value “on a cluster” is the slab's in ωB97M-V, plus the named method's less ωB97M-V's on C6H13, which is cut from each structure around the reacting atoms, with H on its 9 cut bonds. A gas is its own cluster. Those runs are our DFT code's, all-electron and scalar-relativistic, with the functionals in x2c-TZVPPall with added diffuse functions, and with no counterpoise correction. CCSD(T) is on restricted Hartree–Fock orbitals, with a frozen core and frozen natural orbitals, in x2c-TZVPPall, and MP2 adds the step to x2c-QZVPPall with diffuse functions, without extrapolating. Whatever the cluster leaves out, such as most of a molecule's binding by dispersion, stays the hybrid's. As a test of the cut, the change from r²SCAN+rVV10 to ωB97M-V in the barrier differs by 0.02 eV between cluster and slab, or 7% of that value.", "zero_point_terms": "They are harmonic, from the vibrations of 10 atoms at and around the reacting bonds, with all the others held. Each is for r²SCAN+rVV10's own states, and needn't suit a method whose value is between others.", "warnings": "The optimiser's points go through the program's interface for dynamics, which can warn of a trajectory's energy whenever the search jumps to an unrelated structure. A real change of electronic state at a given structure shows against its single point, and is then listed as a doubt."}, "known_errors": ["This sort of step missed our check against measurements. Against the measured activation energy of acetylene's sticking on Si(001), with zero-point terms added and the lowest of our mechanisms, r²SCAN+rVV10 was 0.50 eV too low (311% of its size). On the same structures the error was 0.48 eV (302%) in HSE06-D3(BJ), 0.41 eV (255%) in rev-vdW-DF2, 0.01 eV (6%) in RPBE. An apparent activation energy of sticking is only a rough measure of the saddle's energy from the gas.", "In 94 random steps of this kind, a second search with two to four times the tries found a path more than 0.1 eV lower, or one with no barrier, in 6, where barriers averaged 1.0 eV. Six slower ones hadn't ended, and neither search can find a mechanism that wasn't among its routes.", "On our structures, mostly of non-metals, VASP's single points repeated 133 of r²SCAN+rVV10's barriers to 0.008 eV on average (1% of their mean size), and 159 reaction energies to 0.012 eV (1%). A finer k-mesh moved such values by under 0.01 eV on average (under 1%), and by 0.17 eV at most.", "Energies are electronic ones, extrapolated to no smearing, with no zero-point, thermal or entropy terms and no spin–orbit coupling. They hold for this slab and coverage, and the slab's size wasn't varied for this case."], "doubts": ["Some of these results are doubtful; see the notes after them."], "reacting_bonds": {"site_and_mechanism": "one C atom bonds to the bare site", "bonds_to_form": ["C128–C6"]}, "outcome": "One saddle was found on the path.", "values": [{"quantity": "barrier", "definition": "The energy of the saddle less that of the path's start.", "eV": {"r²SCAN+rVV10": 0.24, "CCSD(T) on a cluster": 0.37, "HSE06-D3(BJ)": 0.31, "rev-vdW-DF2": 0.22, "RPBE": 0.61, "ωB97M-V": 0.39}, "agreement": "The slab's 4 methods with dispersion span 0.17 eV, or 71% of r²SCAN+rVV10's value.", "zero_point_term_to_add_eV": {"r²SCAN+rVV10": -0.01}}, {"quantity": "saddle's energy from the gas", "definition": "The energy of the saddle less that of the reactants apart. It's negative where the saddle lies below the gas's level.", "eV": {"r²SCAN+rVV10": 0.05, "CCSD(T) on a cluster": 0.15, "HSE06-D3(BJ)": 0.1, "rev-vdW-DF2": 0.05, "RPBE": 0.75, "ωB97M-V": 0.16}, "agreement": "The slab's 4 methods with dispersion agree on the sign, and span 0.11 eV. RPBE, without dispersion, has the same sign as r²SCAN+rVV10.", "zero_point_term_to_add_eV": {"r²SCAN+rVV10": 0.02}}, {"quantity": "reverse barrier", "definition": "The energy of the saddle less that of the path's end.", "eV": {"r²SCAN+rVV10": 0.67, "CCSD(T) on a cluster": 0.82, "HSE06-D3(BJ)": 0.78, "rev-vdW-DF2": 0.57, "RPBE": 0.42, "ωB97M-V": 0.84}, "agreement": "The slab's 4 methods with dispersion span 0.27 eV, or 40% of r²SCAN+rVV10's value.", "zero_point_term_to_add_eV": {"r²SCAN+rVV10": -0.06}}, {"quantity": "largest rise", "definition": "Each method's own largest rise from one state to a later one, between the reactants and the products, among the states that it calculated. In r²SCAN+rVV10 it's from the path's start to the saddle.", "eV": {"r²SCAN+rVV10": 0.24, "CCSD(T) on a cluster": 0.37, "HSE06-D3(BJ)": 0.31, "rev-vdW-DF2": 0.22, "RPBE": 0.75, "ωB97M-V": 0.39}, "agreement": "The slab's 4 methods with dispersion span 0.17 eV, or 71% of r²SCAN+rVV10's value.", "zero_point_term_to_add_eV": {"r²SCAN+rVV10": -0.01}}, {"quantity": "adsorption energy", "definition": "The energy of the path's start less that of the reactants apart. It's negative where the gas binds, before it reacts. Only places near the reacting sites were searched.", "eV": {"r²SCAN+rVV10": -0.19, "CCSD(T) on a cluster": -0.23, "HSE06-D3(BJ)": -0.21, "rev-vdW-DF2": -0.17, "RPBE": 0.14, "ωB97M-V": -0.23}, "agreement": "The slab's 4 methods with dispersion agree on the sign, and span 0.06 eV, or 32% of r²SCAN+rVV10's value. RPBE, without dispersion, has the opposite sign to r²SCAN+rVV10.", "zero_point_term_to_add_eV": {"r²SCAN+rVV10": 0.03}}, {"quantity": "reaction energy", "definition": "The energy of the path's end less that of the reactants apart. It's negative where the step releases energy. The product is the minimum in which this path ends, and may not be the lowest.", "eV": {"r²SCAN+rVV10": -0.63, "CCSD(T) on a cluster": -0.67, "HSE06-D3(BJ)": -0.68, "rev-vdW-DF2": -0.53, "RPBE": 0.33, "ωB97M-V": -0.67}, "agreement": "The slab's 4 methods with dispersion agree on the sign, and span 0.15 eV, or 24% of r²SCAN+rVV10's value. RPBE, without dispersion, has the opposite sign to r²SCAN+rVV10.", "zero_point_term_to_add_eV": {"r²SCAN+rVV10": 0.08}}], "rate_constants": {"about": "log₁₀ of rates in s⁻¹ over one saddle at one site, by harmonic transition-state theory. Each takes its method's energies, and r²SCAN+rVV10's quantum vibrations of the atoms that the zero-point terms cover, with those under 50 cm⁻¹ raised to that. The spread is that of the methods with dispersion. It isn't the whole error, since tunnelling, other paths, anharmonic motion and the other atoms' entropy are left out. None is given where a barrier is too low for the theory, or from a molecule that the method binds by under 3kT. They haven't been checked against measurements, and aren't rates of growth or etching.", "tables": [{"of": "From the gas over the saddle. It's for a free site and an ideal gas at 1 Torr, and holds while adsorbed molecules mostly desorb again. None is given where they would mostly fill the site.", "rates": [{"celsius": 700, "log10_per_second": {"r²SCAN+rVV10": 1.7, "CCSD(T) on a cluster": 1.2, "HSE06-D3(BJ)": 1.4, "rev-vdW-DF2": 1.7, "RPBE": -1.9, "ωB97M-V": 1.1}, "spread_in_decades": 0.6}, {"celsius": 900, "log10_per_second": {"r²SCAN+rVV10": 1.9, "CCSD(T) on a cluster": 1.5, "HSE06-D3(BJ)": 1.6, "rev-vdW-DF2": 1.9, "RPBE": -1.1, "ωB97M-V": 1.4}, "spread_in_decades": 0.5}, {"celsius": 1100, "log10_per_second": {"r²SCAN+rVV10": 2.1, "CCSD(T) on a cluster": 1.7, "HSE06-D3(BJ)": 1.8, "rev-vdW-DF2": 2.1, "RPBE": -0.5, "ωB97M-V": 1.6}, "spread_in_decades": 0.5}]}, {"of": "Backwards from the path's end over the saddle.", "rates": [{"celsius": 700, "log10_per_second": {"r²SCAN+rVV10": 10.4, "CCSD(T) on a cluster": 9.6, "HSE06-D3(BJ)": 9.8, "rev-vdW-DF2": 10.9, "RPBE": 11.7, "ωB97M-V": 9.5}, "spread_in_decades": 1.4}, {"celsius": 900, "log10_per_second": {"r²SCAN+rVV10": 11.0, "CCSD(T) on a cluster": 10.3, "HSE06-D3(BJ)": 10.5, "rev-vdW-DF2": 11.4, "RPBE": 12.1, "ωB97M-V": 10.3}, "spread_in_decades": 1.1}, {"celsius": 1100, "log10_per_second": {"r²SCAN+rVV10": 11.4, "CCSD(T) on a cluster": 10.9, "HSE06-D3(BJ)": 11.0, "rev-vdW-DF2": 11.8, "RPBE": 12.3, "ωB97M-V": 10.8}, "spread_in_decades": 1.0}]}]}, "notes": ["In the potential, 3 of the 13 paths that were found reached the product with no saddle."], "states": {"about": "All of these are r²SCAN+rVV10's, unless a key names another method. An atom's number is its place in the cell, and a bonded neighbour is any atom within about 1.3 times the sum of the covalent radii, which at a saddle can be a mere contact. Energies count from the surface before the step, with any arriving gas far away. An imaginary wavenumber is from DFT's curvature along a direction that the optimiser's model gave, so its size is a lower limit. Stiff vibrations are the harmonic ones above 1300 cm⁻¹, of the atoms around the reacting bonds alone. Atoms' moments are Hirshfeld's. A slab's gap and edges are those of the whole thin slab at its k-points, surface states and underside included, so they aren't the material's own. Those points omit Γ, so they can overstate even the slab's gap, and serve only to compare states. Where a molecule has no bound empty level, its LUMO is a state of its box. The dipole is the whole cell's, and is positive where its positive end is on top.", "in_order": [{"state": "the surface before the step", "is": "a minimum", "bonded_neighbours_Å": {"C6": "C18 1.50, C23 1.50, C22 1.50"}, "bader_charges_e": {"C6": -0.09}, "moments_muB": {"cell": 1.0, "C6": 0.59}, "gap_eV": {"r²SCAN+rVV10": 2.29, "HSE06-D3(BJ)": 3.02}, "band_edges_from_the_vacuum_eV": {"r²SCAN+rVV10": {"highest_filled": -4.1, "lowest_empty": -1.81}, "HSE06-D3(BJ)": {"highest_filled": -4.5, "lowest_empty": -1.48}}, "dipole_e_Å": -0.12}, {"state": "the arriving gas", "is": "a molecule of C₂H₄", "stiff_vibrations_per_cm": [1384, 1472, 1683, 3119, 3139, 3196, 3226], "bonded_neighbours_Å": {"C128": "H130 1.08, H131 1.08, C129 1.32"}, "bader_charges_e": {"C128": -0.03}, "homo_lumo_gap_eV": {"r²SCAN+rVV10": 6.24, "HSE06-D3(BJ)": 7.1}}, {"state": "the path's start", "is": "a minimum", "energy_eV": -0.19, "lengths_Å": {"C128–C6": 3.34}, "stiff_vibrations_per_cm": [1377, 1469, 1673, 3119, 3131, 3190, 3219], "bonded_neighbours_Å": {"C6": "C22 1.50, C23 1.50, C18 1.50", "C128": "H131 1.08, H130 1.08, C129 1.33"}, "bader_charges_e": {"C6": -0.08, "C128": -0.03, "sum over the atoms from the gas": -0.01}, "moments_muB": {"cell": 1.0, "C6": 0.58}, "gap_eV": {"r²SCAN+rVV10": 2.23, "HSE06-D3(BJ)": 2.97}, "dipole_e_Å": -0.14}, {"state": "the saddle", "is": "a saddle", "energy_eV": 0.05, "lengths_Å": {"C128–C6": 2.28}, "imaginary_wavenumber_per_cm": 304, "stiff_vibrations_per_cm": [1455, 1538, 3126, 3150, 3203, 3242], "bonded_neighbours_Å": {"C6": "C18 1.51, C23 1.51, C22 1.51", "C128": "H131 1.08, H130 1.08, C129 1.37"}, "bader_charges_e": {"C6": -0.05, "C128": -0.02, "sum over the atoms from the gas": -0.07}, "moments_muB": {"cell": 1.0, "C6": 0.38, "C129": 0.35}, "gap_eV": {"r²SCAN+rVV10": 1.77, "HSE06-D3(BJ)": 2.3}, "dipole_e_Å": -0.2}, {"state": "the path's end", "is": "a minimum", "energy_eV": -0.63, "lengths_Å": {"C128–C6": 1.6}, "stiff_vibrations_per_cm": [1318, 1332, 1461, 1474, 3064, 3098, 3129, 3222], "bonded_neighbours_Å": {"C6": "C18 1.54, C23 1.55, C22 1.56, C128 1.60", "C128": "H131 1.09, H130 1.09, C129 1.48, C6 1.60"}, "bader_charges_e": {"C6": 0.02, "C128": 0.04, "sum over the atoms from the gas": -0.06}, "moments_muB": {"cell": 1.0, "C129": 0.66}, "gap_eV": {"r²SCAN+rVV10": 2.33, "HSE06-D3(BJ)": 2.99}, "dipole_e_Å": -0.1}]}, "structures": {"about": "Positions in Å of the reacting groups and the atoms that hold them, with the vacuum along +z. The slab is periodic in its plane, so two bonded atoms may be printed a cell apart. The minima and saddles are r²SCAN+rVV10's.", "the path's start": "C6 2.52 2.90 11.58; C18 2.52 1.46 11.21; C22 1.26 3.63 11.21; C23 3.77 3.63 11.21; C128 2.53 2.80 14.93; C129 3.26 1.80 15.40; H130 1.47 2.68 14.73; H131 2.96 3.77 14.72; H132 2.83 0.83 15.60; H133 4.32 1.91 15.59", "the saddle": "C6 2.52 2.90 11.65; C18 2.52 1.45 11.22; C22 1.26 3.63 11.22; C23 3.77 3.63 11.22; C128 2.50 2.96 13.92; C129 2.92 1.85 14.60; H130 1.44 3.19 13.89; H131 3.15 3.82 13.89; H132 2.24 1.04 14.85; H133 3.96 1.70 14.86", "the path's end": "C6 2.52 2.90 11.76; C18 2.52 1.45 11.22; C22 1.26 3.63 11.22; C23 3.77 3.63 11.22; C128 2.48 2.95 13.36; C129 3.08 1.92 14.24; H130 1.44 3.03 13.65; H131 2.93 3.91 13.65; H132 2.49 1.09 14.62; H133 4.10 2.00 14.61"}, "notes_on_the_results": {"doubts": ["One of the potential's lowest adsorbed complexes reacted as DFT relaxed it, by this step or another, so there may be a way with no barrier, or a deeper well before the saddle."]}, "run_times": ["relaxations with the learned potential PET-MAD and D3(BJ) (127 atoms): 31 s on 8 vCPUs (Intel Xeon).", "search for the step's paths with the learned potential PET-MAD and D3(BJ) (133 atoms): 1,103 s on 16 vCPUs (AMD EPYC).", "r²SCAN+rVV10 relaxation in our DFT code, with the learned potential PET-MAD choosing the steps, 3 runs (127 to 133 atoms): 168 to 601 s each on 16 vCPUs (AMD EPYC, Intel Xeon, Intel Xeon 6975P-C).", "r²SCAN+rVV10 single point in our DFT code, with a search for lower electronic states, 6 runs (127 to 133 atoms): 62 to 148 s each on 16 vCPUs (AMD EPYC, Intel Xeon).", "r²SCAN+rVV10 relaxation of a molecule in our DFT code, with the learned potential PET-MAD choosing the steps (6 atoms): 15 s on 8 vCPUs (AMD EPYC).", "r²SCAN+rVV10 single point of a molecule in our DFT code, with a search for lower electronic states (6 atoms): 28 s on 8 vCPUs (AMD EPYC).", "r²SCAN+rVV10 search for saddles and their ends in our DFT code, with the learned potential PET-MAD choosing the steps (133 atoms): 1,237 s on 16 vCPUs (AMD EPYC).", "rev-vdW-DF2 single point of a molecule in our DFT code, with a search for lower electronic states (6 atoms): 9 s on 8 vCPUs (AMD EPYC).", "RPBE single point of a molecule in our DFT code, with a search for lower electronic states (6 atoms): 5 s on 8 vCPUs (AMD EPYC).", "HSE06-D3(BJ) single point of a molecule in our DFT code, with a search for lower electronic states (6 atoms): 13 s on 8 vCPUs (AMD EPYC).", "ωB97M-V single point of a molecule in our DFT code, with a search for lower electronic states (6 atoms): 30 s on 8 vCPUs (AMD EPYC).", "rev-vdW-DF2 single point in our DFT code, with a search for lower electronic states (127 atoms): 183 s on 16 vCPUs (AMD EPYC).", "RPBE single point in our DFT code, with a search for lower electronic states (127 atoms): 37 s on 16 vCPUs (AMD EPYC).", "HSE06-D3(BJ) single point in our DFT code, with a search for lower electronic states (127 atoms): 737 s on 16 vCPUs (Intel Xeon).", "ωB97M-V single point in our DFT code, with a search for lower electronic states (127 atoms): 666 s on 16 vCPUs (AMD EPYC).", "rev-vdW-DF2 single points on 3 structures in our DFT code, with a search for lower electronic states (133 atoms): 263 s on 16 vCPUs (Intel Xeon).", "RPBE single points on 3 structures in our DFT code, with a search for lower electronic states (133 atoms): 189 s on 16 vCPUs (Intel Xeon).", "HSE06-D3(BJ) single points on 3 structures in our DFT code, with a search for lower electronic states (133 atoms): 647 s on 16 vCPUs (AMD EPYC).", "ωB97M-V single points on 3 structures in our DFT code, with a search for lower electronic states (133 atoms): 2,542 s on 16 vCPUs (AMD EPYC).", "r²SCAN+rVV10 force constants by finite differences in our DFT code, 4 runs (127 to 133 atoms): 489 to 2,098 s each on 16 vCPUs (AMD EPYC, Intel Xeon).", "r²SCAN+rVV10 force constants by finite differences in our DFT code (6 atoms): 66 s on 8 vCPUs (AMD EPYC).", "single points of a molecule or a capped cluster in HSE06-D3(BJ), ωB97M-V, r²SCAN+rVV10, in a triple-zeta basis, in our DFT code, 5 runs (6 to 19 atoms): 3 to 10 s each on 8 vCPUs (AMD EPYC).", "CCSD(T) of a molecule or a capped cluster in a triple-zeta basis, with MP2 in a quadruple-zeta one, in our DFT code, 5 runs (6 to 19 atoms): 5 to 511 s each on 8 vCPUs (AMD EPYC)."]}